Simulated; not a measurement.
{"formula": "CeLu3Ru3", "space_group": "R3m", "property": "optical response and colour of a metal", "method": {"name": "r²SCAN", "program": "dft", "known_error": "In our tests on 21 metals, its reflectance near 633 nm missed the measured one by 4 percentage points in the median, but by 19 to 28 in copper, TiN and AuAl₂, and in an earlier test by 38 in VN."}, "notes": ["The spectrum is that of independent particles, without local fields or spin–orbit coupling. The free electrons' damping isn't calculated, but taken as 0.1 eV. The transitions between bands are smeared by 0.1 eV, and their lifetimes, which would smooth peaks and dips, are left out.", "A reflectance is a flat surface's at normal incidence, and the colour is that of its mirror reflection in daylight. They and ε are means over polarisations. The film is free-standing and has that mean ε, and the sunlight is AM1.5G. The sphere is far smaller than the wavelength, and a value for a range is a mean over photon energy.", "Correlation, which makes the electrons of a narrow f band heavier, is left out, so the real plasma energies are probably lower. r²SCAN misplaces the f levels of Ce, so the transitions from or to them are unreliable.", "The lowest plasmon is taken as the first energy at which ε₁ rises through zero with an ε₂ under 2, or under 5 if that zero is sharp. The strongest peak of energy loss can lie far higher. Over 8 eV ε₁ often grazes zero, so the plasmon can be many eV wide, and another zero could have counted. Its energy hasn't been tested against measurement.", "The remaining notes are on the crystal's structure and ground state.", "r²SCAN leaves the 4f electron of trivalent Ce at the Fermi level, which can make an insulator a metal. A partly filled 4f shell has several states in r²SCAN, and a calculation can end in one that is up to 0.1 eV per atom above the lowest."], "values": {"unscreened_plasma_energy_of_free_electrons_eV": 3.13, "least_unscreened_plasma_energy_over_polarisations_eV": 2.97, "polarisation_of_plasmon_and_onset": "none, as they are those of the mean ε", "lowest_plasmon_eV": 13.79, "interband_onset_eV": null, "reflectance_percent": {"450 nm": 51, "550 nm": 54, "633 nm": 54, "650 nm": 54}, "permittivity_at_633_nm": {"ε1": 6.2, "ε2": 25}, "interband_ε2": {"0.5 eV": 36, "0.75 eV": 33, "1 eV": 34, "1.25 eV": 29, "1.5 eV": 27, "2 eV": 25, "3 eV": 18, "5 eV": 8.7}, "colour_CIELAB": {"L*": 78, "a*": 0, "b*": 3, "C*": 3}, "sunlight_absorbed_by_an_opaque_piece_percent": 45, "daylight_through_a_10_nm_film_percent": 19, "width_of_hyperbolic_range_eV": 0.0, "absorption_of_a_small_sphere_in_water_um2_per_um3": {"400 to 700 nm": 12, "700 to 1350 nm": 4.2}, "mean_interband_ε2_from_800_to_2500_nm": 32}, "structure": {"cell": {"a": 9.256, "c": 5.855}, "sites": [["Ce", "3a", 0, 0, 0], ["Lu", "9b", 0.1367, 0.8633, 0.4637], ["Ru", "9b", 0.157, 0.843, 0.9467]], "relaxed_in": "r²SCAN", "starting_structure": "a guess, made by putting other elements into another crystal's structure, and relaxing or resizing it with learned potentials"}, "ground_state": {"method": "r²SCAN", "program": "dft", "energy_above_hull_meV_per_atom": 0, "magnetic_order": "none"}, "notes_on_the_results": {"notes": ["The free electrons' plasma energy is 3.13 eV (3.2 across c and 3.0 along c). The mean ε₁ first rises through zero at 0.47 eV, but with an ε₂ of 45 that is too damped to count as a plasmon. The lowest zero that is sharp, or has little loss, is the plasmon at 13.79 eV.", "The mean ε₂ of the transitions between bands is already over 1 at 0.3 eV, the lowest energy that is looked at, so no onset is given. A clear window, in which it stays under 1 just above the plasmon, is looked for only where the plasmon lies under 5 eV.", "The absorption of a small sphere of it in water has no strong, clear peak between 0.5 and 5 eV, but rises to 60 μm² per μm³ by 5 eV. The sphere's plasmon needs ε₁ near −3.5 and a small ε₂.", "From 3.38 eV to 3.64 eV, ε₁ is negative for one polarisation and positive for another. But to count as hyperbolic it has to be larger in size than ε₂ in both, and no such range is 0.05 eV wide. Within that stretch it comes nearest at 3.53 eV, where ε is −0.86 + 18i across c and 0.69 + 14i along c."]}, "run_times": {"this_property": ["r²SCAN single point with independent-particle optics (7 atoms, 8×8×8 k-mesh, 152 bands, k·p interpolation between the k-points): 4.3 min on 4 vCPUs (Intel Xeon)."]}}